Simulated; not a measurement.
{"formula": "SrBiSe3", "space_group": "P2_12_12_1", "property": "a calculation that gave no result", "of": {"calculation": "the study of a defect", "settings": {"put": "vacancy", "on": "Se", "light": true}}, "method": {"name": "the study of a defect, for the crystal as relaxed in r²SCAN+rVV10", "program": "VASP 6.6.1"}, "notes": ["The remaining notes are on the crystal's structure and ground state.", "The ground state's band edges weren't searched for again with spin–orbit coupling, so its gap with that may be too wide. The ground state's two gaps alone don't show whether spin–orbit coupling has inverted the bands.", "Without spin–orbit coupling, the gap in r²SCAN+rVV10 of a compound of Pb, Bi or Po can be far wider than the real one, as it is in PbTe and Bi₂Te₃.", "With spin–orbit coupling a gap in r²SCAN+rVV10 is usually too narrow, unless the bands are inverted, so it needn't be nearer the real one than the gap without."], "structure": {"cell": {"a": 4.228, "b": 15.819, "c": 33.517}, "sites": [["Sr", "4a", 0.1975, 0.0332, 0.0768], ["Sr", "4a", 0.2292, 0.9609, 0.2073], ["Sr", "4a", 0.226, 0.1182, 0.9533], ["Sr", "4a", 0.2403, 0.1866, 0.8266], ["Bi", "4a", 0.228, 0.7997, 0.7722], ["Bi", "4a", 0.2265, 0.7007, 0.8903], ["Bi", "4a", 0.2264, 0.5533, 0.1393], ["Bi", "4a", 0.2271, 0.6296, 0.0153], ["Se", "4a", 0.0989, 0.3061, 0.9079], ["Se", "4a", 0.2019, 0.6368, 0.2763], ["Se", "4a", 0.2056, 0.7576, 0.166], ["Se", "4a", 0.2059, 0.8324, 0.0485], ["Se", "4a", 0.2141, 0.5395, 0.8631], ["Se", "4a", 0.2134, 0.4683, 0.9916], ["Se", "4a", 0.2156, 0.8984, 0.9281], ["Se", "4a", 0.2254, 0.3932, 0.1146], ["Se", "4a", 0.2243, 0.9795, 0.8083], ["Se", "4a", 0.2373, 0.167, 0.1474], ["Se", "4a", 0.2426, 0.639, 0.7405], ["Se", "4a", 0.2551, 0.7724, 0.5364]], "relaxed_in": "r²SCAN+rVV10", "starting_structure": "a calculated one from the Materials Project"}, "ground_state": {"method": "r²SCAN+rVV10", "program": "our DFT code", "energy_above_hull_meV_per_atom": 0, "magnetic_order": "none"}, "notes_on_the_results": {"notes": ["The permittivity, which a charged cell's correction needs, couldn't be calculated. This cell's response would need more memory than we allow."]}, "run_times": {"this_calculation": ["Our DFT code, r²SCAN single point, 2 runs (80 atoms): 60 s (20 k-points) and 73 s (8 k-points) on 16 vCPUs.", "Our DFT code, r²SCAN single point with band energies, 3 runs (80 atoms): from 1.8 min (14 k-points, bands at 4 k-points) to 14 min (16 k-points, bands at 46 k-points) on 16 vCPUs (Intel Xeon), summing to 21 min.", "Our DFT code, HSE06 single point with band energies (80 atoms, 4 k-points, bands at 2 k-points): 17 h on 32 vCPUs (Intel Xeon).", "Our DFT code, r²SCAN DFPT Γ-point phonons, permittivity and Born charges with their ground state, out of memory (80 atoms, 20 k-points): 1.7 min on 16 vCPUs (Intel Xeon)."]}}